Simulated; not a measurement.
{"material": "amorphous Sb₄₁Se₅₉", "family": "infrared chalcogenide glasses", "design": {"base": "Se", "second": "Sb", "second_percent": 41, "third": null, "third_percent": 0, "fourth": null, "fourth_percent": 0}, "nominal_atomic_percent": {"Sb": 41.0, "Se": 59.0}, "method": "One cell of this glass, which learned potentials quenched from the melt and DFT then relaxed. One cell's values scatter about the glass's. The melts were cooled under a load, which was chosen to bring six trial glasses near their measured densities. So fast a quench leaves more disorder than a real glass has, and the composition may really crystallise or unmix. VASP then calculated the cells in r²SCAN+rVV10 at one k-point, without spin. A cell counts as relaxed if no force is over 0.15 eV/Å. A learned potential proposes how the ions follow a strain or a field, and directions in which it slides are pinned. That can leave one cell's modulus a fifth too high. The moduli are Voigt's averages, an upper bound. Neighbours are counted within 0.4 Å of the sum of their covalent radii but not across four-membered rings, and their means are over the atoms. The mean bond length averages each kind of bond's median. The formation energy is from the elements' crystals and molecules, whose runs had their own cutoff and k-meshes, with no correction. The electrons' responses are plain r²SCAN's. The spectrum is of independent electrons on a finer mesh, with the empty bands raised by HSE06's shift. Tauc's line is fitted where α is 100,000 to 400,000 per cm. The index is at 1550 nm, from that spectrum alone. The index leaves out the defects' absorption, below the Tauc gap or under 0.25 eV in r²SCAN. A nearly gapless cell's index can be a fifth from the others'.", "check_against_measurements": {"summary": "Against measurements on chalcogenide films and glasses, this method's mean error, and its root-mean-square error in a change, were: density 3% low and 4% (32 cases, and 1 with no value); Young's modulus 14% low and 20% (32 cases); index 7% high and 11% (18 cases); dielectric constant κ 4% high and 24% (8 cases, and 2 with no value); Tauc gap 22% low and 29% (27 cases). Over amorphous materials of all sorts, they were 1% high and 2% for 50 bond lengths, and 1% high and 13% for 53 coordination numbers. Between like materials the Tauc gap did no better than predicting no change. There were too few cases to judge dielectric constant κ. No formation energy or thermal conductivity was compared.", "properties": {"density": {"bar": "met", "least_change_taken_as_resolved": "10%"}, "Young's modulus": {"bar": "missed, with an error in a change of 20%, against a bar of 13% and 44% for predicting no change", "least_change_taken_as_resolved": "22%"}, "refractive index": {"bar": "missed, with an error in a change of 11%, against a bar of 3.5% and 22% for predicting no change", "least_change_taken_as_resolved": "13%"}, "mean bond length": {"bar": "missed, with an error in a change of 2.7% among films, against a bar of 2% and 22% for predicting no change", "least_change_taken_as_resolved": "4%"}, "mean coordination number": {"bar": "missed, with an error in a change of 13% (15% among films), against a bar of 10% and 69% for predicting no change", "least_change_taken_as_resolved": "17%"}}, "failed": {"Tauc gap, between like materials": "an error in a change of 29%, against a bar of 9% and 24% for predicting no change"}}, "atoms_in_the_cell": {"Sb": 40, "Se": 58}, "density_g_per_cm3": 5.37, "youngs_modulus_gpa": 23.109, "mean_coordination": 2.49, "mean_bond_length_angstrom": 2.661, "formation_energy_ev_per_atom": -0.2, "static_dielectric_constant": 32.026, "refractive_index": 3.537, "tauc_gap_ev": 1.262, "bulk_modulus_gpa": 17.149, "shear_modulus_gpa": 9.06, "electronic_dielectric_constant": 11.731, "hse06_gap_between_levels_at_gamma_ev": 1.308, "failures": [], "structure_from_the_learned_potential": {"cubic_cell_side_angstrom": 14.226, "positions_angstrom": {"Sb": [[11.239, 6.237, 1.864], [0.15, 0.381, 12.003], [12.771, 11.271, 4.159], [1.236, 0.972, 4.225], [3.363, 13.825, 7.308], [7.058, 13.683, 0.277], [7.847, 4.255, 10.506], [8.856, 7.104, 12.825], [0.945, 12.113, 0.852], [6.039, 1.924, 3.761], [13.864, 13.107, 7.93], [9.253, 3.359, 3.346], [4.682, 10.415, 1.234], [10.466, 0.36, 11.192], [12.866, 7.577, 5.151], [12.214, 3.798, 11.842], [4.548, 6.786, 9.979], [1.866, 6.857, 11.26], [3.697, 6.768, 0.694], [1.734, 8.891, 3.075], [2.97, 4.611, 4.021], [9.149, 13.102, 3.777], [4.683, 0.646, 11.192], [10.96, 10.069, 11.71], [4.055, 2.418, 0.376], [8.412, 7.383, 5.581], [12.552, 1.406, 4.822], [6.949, 7.276, 2.063], [7.194, 10.851, 11.909], [1.079, 6.441, 7.522], [12.036, 1.373, 0.637], [2.322, 10.888, 10.947], [10.275, 3.798, 7.222], [8.96, 13.228, 7.982], [13.405, 10.342, 8.867], [5.702, 11.641, 4.692], [13.326, 8.186, 13.451], [6.387, 9.986, 8.057], [5.767, 4.933, 7.12], [3.169, 3.214, 8.957]], "Se": [[10.321, 2.638, 13.231], [11.914, 13.366, 6.074], [12.679, 2.918, 6.905], [8.802, 1.27, 9.194], [4.928, 9.293, 10.407], [1.646, 9.45, 8.882], [2.644, 2.317, 11.335], [1.617, 1.622, 7.645], [6.652, 5.584, 4.756], [10.953, 11.761, 2.407], [4.798, 0.432, 2.01], [0.694, 4.978, 9.903], [8.874, 9.023, 10.582], [2.212, 13.644, 13.439], [7.053, 8.787, 14.11], [6.523, 14.08, 5.427], [4.974, 8.692, 3.319], [4.105, 2.512, 5.348], [5.19, 12.357, 13.26], [12.417, 7.938, 11.013], [2.849, 5.201, 13.047], [12.935, 5.702, 14.169], [0.846, 4.685, 5.607], [0.994, 8.732, 5.627], [5.221, 4.207, 1.771], [2.364, 13.192, 9.659], [14.143, 2.47, 13.621], [7.471, 11.816, 2.2], [7.698, 6.005, 8.513], [7.879, 10.774, 5.743], [1.371, 12.59, 6.04], [10.331, 5.632, 5.236], [9.042, 5.414, 0.785], [1.548, 6.402, 2.139], [12.739, 6.799, 7.632], [5.382, 1.748, 8.904], [4.235, 7.029, 7.325], [11.408, 9.649, 5.758], [1.512, 3.035, 2.535], [12.359, 13.436, 13.294], [6.839, 12.249, 9.402], [11.805, 3.757, 2.715], [10.919, 12.449, 9.515], [13.512, 9.322, 2.311], [10.981, 9.105, 14.206], [6.131, 2.072, 12.882], [9.032, 12.337, 12.94], [9.176, 0.978, 2.074], [12.388, 1.776, 10.097], [2.783, 9.194, 14.089], [13.943, 11.409, 11.246], [10.177, 5.381, 10.735], [14.024, 13.898, 2.421], [2.854, 11.87, 2.613], [6.681, 5.751, 12.272], [8.933, 8.425, 3.262], [4.271, 10.881, 6.897], [9.152, 2.076, 5.648]]}}, "structure_relaxed_by_dft": {"cubic_cell_side_angstrom": 14.297, "positions_angstrom": {"Sb": [[11.446, 6.37, 1.783], [0.127, 0.361, 12.024], [12.808, 11.379, 4.176], [1.284, 0.951, 4.189], [3.488, 13.195, 7.318], [6.672, 14.176, 0.311], [8.036, 4.328, 10.58], [9.067, 7.294, 12.86], [0.829, 12.202, 0.824], [6.018, 1.923, 3.914], [14.158, 13.449, 8.066], [9.376, 3.557, 3.322], [4.637, 10.481, 1.074], [10.462, 0.391, 11.175], [12.934, 7.683, 5.199], [12.243, 3.844, 11.814], [4.581, 6.427, 10.097], [1.908, 6.74, 11.341], [3.762, 6.698, 0.764], [1.801, 8.949, 3.173], [3.041, 4.705, 4.144], [9.262, 13.354, 3.71], [4.794, 0.786, 11.111], [10.77, 10.704, 11.97], [3.731, 2.578, 0.524], [8.607, 7.559, 5.594], [12.665, 1.493, 4.811], [7.151, 7.346, 1.987], [7.065, 10.854, 11.842], [1.071, 6.411, 7.569], [11.996, 1.381, 0.556], [2.632, 10.764, 11.188], [10.302, 3.863, 7.212], [9.004, 13.282, 8.002], [13.577, 9.803, 9.541], [5.811, 11.757, 4.426], [13.431, 8.433, 13.441], [6.395, 9.976, 7.989], [6.122, 4.689, 7.025], [2.78, 3.08, 8.919]], "Se": [[10.316, 2.684, 13.19], [12.134, 13.694, 6.313], [12.725, 3.083, 6.856], [8.674, 1.219, 9.2], [5.002, 8.965, 10.488], [1.797, 9.109, 9.3], [2.563, 2.228, 11.361], [1.367, 1.29, 7.533], [6.652, 6.0, 4.768], [11.006, 11.933, 2.382], [4.677, 0.47, 2.08], [0.618, 4.913, 9.953], [9.033, 9.247, 10.683], [2.149, 13.738, 13.535], [7.345, 8.97, 14.19], [6.51, 14.141, 5.47], [5.106, 8.876, 3.132], [4.023, 2.541, 5.473], [5.228, 12.584, 13.142], [12.601, 7.891, 11.017], [2.987, 5.073, 13.21], [12.991, 5.887, 14.035], [0.848, 4.674, 5.647], [1.032, 8.72, 5.705], [5.14, 4.256, 1.852], [2.608, 13.038, 9.766], [14.154, 2.406, 13.687], [7.456, 12.03, 2.3], [7.683, 6.069, 8.598], [7.781, 10.775, 5.779], [1.268, 12.361, 6.158], [10.416, 5.656, 5.219], [9.192, 5.591, 0.758], [1.566, 6.451, 2.215], [12.792, 6.967, 7.707], [5.341, 2.207, 8.972], [4.147, 6.375, 7.452], [11.436, 9.744, 5.756], [1.581, 3.095, 2.59], [12.336, 13.495, 13.266], [6.796, 12.248, 9.327], [11.945, 3.823, 2.609], [10.982, 12.506, 9.551], [13.634, 9.474, 2.42], [11.068, 9.232, 14.275], [5.968, 2.157, 13.099], [8.949, 12.311, 12.948], [9.077, 1.129, 2.059], [12.398, 1.756, 10.083], [2.731, 9.127, 14.149], [0.005, 11.185, 11.662], [10.371, 5.437, 10.647], [14.023, 14.001, 2.437], [2.826, 11.907, 2.496], [6.902, 5.852, 12.336], [9.089, 8.537, 3.24], [4.136, 10.611, 6.918], [9.182, 2.191, 5.57]]}}, "run_times": ["melt and quench on a learned NEP in LAMMPS, and an anneal on PET-MAD-S 1.6, 6 runs (98 to 102 atoms): 839 to 1,061 s each on 4 vCPUs (AMD EPYC).", "r²SCAN+rVV10 relaxation in VASP, 5 runs (98 to 102 atoms): 662 to 2,339 s each on 16 vCPUs (AMD EPYC).", "r²SCAN response to a field in VASP, 3 runs (98 to 102 atoms): 896 to 1,610 s each on 16 vCPUs (AMD EPYC, Intel Xeon).", "r²SCAN+rVV10 force constants in VASP, 3 runs (98 to 102 atoms): 415 to 604 s each on 16 vCPUs (AMD EPYC).", "r²SCAN+rVV10 elastic constants in VASP, 4 runs (98 to 102 atoms): 655 to 1,092 s each on 16 vCPUs (AMD EPYC, Intel Xeon).", "HSE06 levels in VASP, 3 runs (98 to 102 atoms): 147 to 196 s each on 16 vCPUs (AMD EPYC, Intel Xeon).", "r²SCAN optical spectrum in VASP, 3 runs (98 to 102 atoms): 347 to 614 s each on 16 vCPUs (AMD EPYC, Intel Xeon).", "r²SCAN+rVV10 elastic constants in VASP, with no result: 1,544 s on 16 vCPUs (AMD EPYC)."]}